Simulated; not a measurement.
{"formula": "Rb3LaY2Te6", "space_group": "C2/m", "property": "orbital make-up of the electronic states", "method": {"name": "r²SCAN+rVV10, with Löwdin's projections of the states", "program": "our DFT code", "known_error": "In our tests on 61 crystals, our DFT code and VASP agreed within 0.05 eV on a centre and 1 point on a share nine times in ten, but another choice of orbitals often changes a share by 10 to 60% of itself, and typically moves a centre by 0.1 eV, or by 0.3 for an early metal's d and 0.7 for a metal's p."}, "notes": ["Our DFT code projects the states on free atoms' orbitals, made orthogonal by Löwdin's method, and our own script averages over energy, so counts and shares are approximate.", "A shell's centre is the mean energy of the middle 80% of its filled states, over all its element's atoms, and its marks are the means around their 10% and 90% points. Its count includes its share of the bonds, so a formally empty shell has one too.", "Energies are from the valence-band top, and states are counted down to −12 eV, or −17 for Rb 4p, La 5d, Y 4d, Te 5s and Te 5p. A shell may have gaps between its marks, so its centre is a mean and needn't be a level. Weight in a distant band can pull a mark far out, and the centre too.", "The shares of the highest filled and the lowest empty state are means over any states that are degenerate with them. Those within 0.3 eV can differ, since a flatter band nearby can outweigh that state.", "The rest of the states lies in shells that aren't named, such as most elements' outer s, or in no orbital, as between the atoms. Most metals' empty p shells aren't projected on, so their neighbours' counts and shares take in part of that weight.", "The d shells of La and Y are wide enough to take in part of the neighbours' states, so their weight in the filled states can be too high.", "The f shell of La is empty in the free atom, so its count is mixed in from other states, and its weight in the filled states depends much on the projection.", "These states are calculated without spin–orbit coupling, which would split Rb 4p and Te 5p.", "The remaining notes are on the crystal's structure and ground state.", "The gap in r²SCAN+rVV10 is typically 20 to 30% too narrow, by our tests.", "With spin–orbit coupling a gap in r²SCAN+rVV10 is usually too narrow, so it needn't be nearer the real one than the gap without."], "structure": {"cell": {"a": 7.904, "b": 13.691, "c": 8.835, "beta": 107.38}, "sites": [["Rb", "2a", 0, 0, 0], ["Rb", "4g", 0, 0.3368, 0], ["La", "2d", 0, 0.5, 0.5], ["Y", "4h", 0, 0.1671, 0.5], ["Te", "4i", 0.2234, 0, 0.7036], ["Te", "8j", 0.2407, 0.3278, 0.7051]], "relaxed_in": "r²SCAN+rVV10", "starting_structure": "a calculated one from the Alexandria database"}, "values": {"filled_shells": {"Rb 4p": {"electrons_per_atom": 6.0, "centre_eV": -11.01, "lower_mark_eV": -11.2, "upper_mark_eV": -10.6}, "La 5d": {"electrons_per_atom": 1.8, "centre_eV": null, "lower_mark_eV": null, "upper_mark_eV": -1.0}, "La 4f": {"electrons_per_atom": 0.2, "centre_eV": -0.88, "lower_mark_eV": -3.0, "upper_mark_eV": -0.3}, "Y 4d": {"electrons_per_atom": 1.8, "centre_eV": null, "lower_mark_eV": null, "upper_mark_eV": -1.0}, "Te 5s": {"electrons_per_atom": 1.7, "centre_eV": -9.85, "lower_mark_eV": -10.6, "upper_mark_eV": -9.6}, "Te 5p": {"electrons_per_atom": 4.8, "centre_eV": -1.48, "lower_mark_eV": -2.5, "upper_mark_eV": -0.6}}, "shares_within_0.3_eV_of_the_valence_band_top_percent": {"Te 5p": 92, "La 4f": 3, "Y 4d": 2, "La 5d": 1, "the rest": 2}, "shares_within_0.3_eV_of_the_conduction_band_bottom_percent": {"Y 4d": 48, "La 5d": 27, "Te 5p": 7, "La 4f": 1, "the rest": 16}, "shares_of_the_highest_filled_state_percent": {"Te 5p": 95, "La 4f": 4, "the rest": 1}, "shares_of_the_lowest_empty_state_percent": {"Y 4d": 49, "La 5d": 28, "Te 5p": 5, "the rest": 17}}, "ground_state": {"method": "r²SCAN+rVV10", "program": "our DFT code", "energy_above_hull_meV_per_atom": 4, "magnetic_order": "none"}, "notes_on_the_results": {"notes": ["Part of La 5d lies far down, among the s bands, which pull its lower mark down to −8.5 eV, and can pull its centre too, which comes out at −2.27 eV, so neither is given as a value.", "Part of Y 4d lies far down, among the s bands, which pull its lower mark down to −8.3 eV, and can pull its centre too, which comes out at −2.18 eV, so neither is given as a value.", "The highest energy at which Rb 4p holds most of the states is −10.85 eV, and the next band begins 0.30 eV above that."]}, "run_times": {"this_property": ["Our DFT code, r²SCAN+rVV10 single point with density of states (12 atoms, 48 k-points, 567-point k-mesh for the density of states): 28 s on 16 vCPUs (AMD EPYC)."]}}